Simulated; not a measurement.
{"formula": "TiO2", "space_group": "P4_2/mnm", "property": "point defect", "of": {"defect": "interstitial Li"}, "method": {"name": "HSE06 supercell at one k-point, with the atoms relaxed from where r²SCAN left them after a search in PBEsol, and corrected for its size, with r²SCAN's changes of energy in a larger supercell of 192 atoms", "program": "VASP 6.6.1, with our DFT code for the band gap and the permittivities, and pydefect 0.10.1 for the correction", "known_error": "This sort of defect wasn't checked systematically, but donors' levels deeper than 0.1 eV were 0.3 eV from measured ones on average, and anion vacancies' 0.5 eV; those tests had no larger supercell and no relaxation in the hybrid."}, "notes": ["Only the nearest neighbours are listed, so longer bonds may be left out.", "In such a compound of Ti, HSE06's gap may be too wide as well as too narrow, and the levels' depths err with it.", "The remaining notes are on the crystal's structure and ground state.", "A real form can lie above another if it is made at high pressure or temperature. DFT can also misrank two forms, as r²SCAN puts rutile above anatase, and hcp Co above bcc.", "The gap in r²SCAN is typically 20 to 30% too narrow, by our tests."], "values": {"host_band_gap_eV": 3.4, "stable_charges": [1, 0], "further_charges_may_be_stable": true, "transition_levels": [{"charges": "+1/0", "above_valence_band_eV": 3.16, "below_conduction_band_eV": 0.24}], "capture_of_a_carrier": {"charge_before": 0, "captures": "hole", "zero_phonon_line_eV": 3.16, "relaxation_energy_eV": 0.87, "mean_phonon_energy_meV": 82, "huang_rhys_factor": 10.7, "classical_barrier_to_nonradiative_capture_eV": 1.51, "emission_peak_if_radiative_eV": 2.29, "emission_width_at_300_K_eV": 0.66}}, "structure": {"cell": {"a": 4.597, "c": 2.954}, "sites": [["Ti", "2a", 0, 0, 0], ["O", "4f", 0.3046, 0.3046, 0]], "relaxed_in": "r²SCAN", "starting_structure": "a measured one from the Crystallography Open Database"}, "ground_state": {"method": "r²SCAN", "program": "our DFT code", "energy_above_hull_meV_per_atom": 14, "magnetic_order": "none"}, "notes_on_the_results": {"notes": ["Charges from +1 to −1 were calculated, in a supercell of 78 atoms whose images lie 9.7 Å apart. There, at one mean-value k-point, away from Γ, VASP relaxed seven defect structures with PBEsol, and then, with r²SCAN, the best at each charge that the defect held. A relaxation stops, often at its first step in the second functional, once it is predicted to gain under 4 meV more in the first or 8 meV in the second, and that gain is counted. One that runs out of steps may have up to 50 meV left. The size correction (after Kumagai and Oba) uses a static permittivity of over 200.", "VASP then relaxed the perfect cell and two of the defect's structures in HSE06, on the same lattice. The perfect cell's atoms moved by up to 0.01 Å, which gained 0.03 eV, and the defect's structures were given the same moves beforehand. The valence-band top is the perfect cell's highest level, moved by r²SCAN's step from its k-point to the true top. The gap of 3.40 eV is HSE06's by our DFT code on r²SCAN's structure, plus the 0.02 eV by which relaxing widened it at the cell's k-point.", "With r²SCAN, VASP also relaxed the states that are stable or nearly so in a larger supercell, of 192 atoms whose images lie 13.0 Å apart, and corrected them likewise. That changed their energies by +0.01 eV at +1 and −0.01 eV at 0. HSE06 wasn't run in that cell, and its energies at those charges are given the same changes.", "As the Fermi level rises through the gap, the defect's charge goes from +1 to 0. (+1/0) lies 3.16 eV above the valence-band top and 0.24 eV below the conduction-band bottom. No negative state was found to be stable in the gap (but no starting structure put a second electron into the first one's distortion).", "Counting from the valence-band top, the study from r²SCAN's energies, in HSE06's gap of 3.38 eV on r²SCAN's structure, has (+1/0) at 3.28 eV. That study's energy at a charge of 0 isn't plain r²SCAN's, whose self-interaction tends to spread a carrier. The trapped electron's energy is taken from its orbital, as calculated in the same structure without that carrier.", "At a charge of +1, it has 6 O at 1.79 to 2.14 Å. At a charge of 0, with one unpaired electron and 76% of the atoms' spin on one Ti, it has 6 O at 1.78 to 2.15 Å.", "The defect's own relaxation in HSE06 gained 0.02 eV at +1 and 0.06 eV at 0.", "At a charge of 0 the defect can capture a hole from the valence-band top, which frees 3.16 eV. The atoms then move, by 1.2 amu^½ Å in mass-weighted distance, and give 0.87 eV to phonons, so the emission peaks at 2.29 eV. Of that relaxation, 0.28 eV is the correction for the cell's size, mostly for the ions' polarisation beyond it. The motion and its forces are only those within the cell. By the forces that set off that motion, the phonons' mean energy is 82 meV, and so the Huang–Rhys factor is 11. That makes the band 0.63 eV wide at half its height in the cold, and 0.66 eV at 300 K. The two states' parabolas cross 1.5 eV up, which is the classical barrier to capture without light. Any error in HSE06's gap passes into these energies. Stiff modes rule the phonons' mean energy, so the Huang–Rhys factor is a lower bound. In our one test, HSE06 put the emission of C in GaN 0.6 eV too low.", "The remaining notes are on the crystal's structure and ground state.", "The crystal lies 14 meV per atom above another structure of this formula, a measured one (COD 7206075) in space group I4_1/amd."]}, "run_times": {"this_property": ["Our DFT code, r²SCAN single point (6 atoms, 144 k-points): 5 s on 4 vCPUs (AMD EPYC).", "Our DFT code, HSE06 single point with band energies (6 atoms, 200 k-points, bands at 3 k-points): 17 s on 16 vCPUs (AMD EPYC).", "Our DFT code, r²SCAN single point with band energies (6 atoms, 490 k-points, bands at 4 k-points): 9 s on 4 vCPUs (Intel Xeon).", "Our DFT code, r²SCAN DFPT Γ-point phonons, permittivity and Born charges with their ground state (6 atoms, 216 k-points, 216-point k-mesh for the density and further k-points of its own for the field's response): 23 s on 4 vCPUs (AMD EPYC).", "Our DFT code, r²SCAN DFPT Γ-point phonons with their ground state (6 atoms, 882 k-points): 14 s on 16 vCPUs (AMD EPYC).", "pydefect, finite-size charge corrections, 19 runs: 2 to 5 s each on 4 vCPUs, summing to 49 s.", "Its runs, timed or not, include those on the perfect crystal, and the semilocal search for the defect's structures."]}}